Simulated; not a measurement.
{"material": "amorphous Al₆₀La₂₄Ca₁₆ oxide", "nominal_atomic_percent": {"Al": 24.79, "Ca": 6.61, "La": 9.92, "O": 58.68}, "how_its_cells_were_made": "The learned potential PET-MAD-S 1.6 cooled 6 melts of about 101 atoms (starting temperature 3200 to 3900 K) at 70 to 86 K/ps, with its pressure corrected to DFT's, to 45% of their starting temperature, and then to 300 K in a few ps. VASP, in r²SCAN+rVV10 without spin, then relaxed each glass's atoms and volume at 0 K. Springs kept the hot anions from pairing. So fast a quench leaves more disorder than a real glass has, and the composition may really crystallise or unmix.", "cell": "Number 2 of 6. One cell's values scatter about the glass's.", "atoms_in_the_cell": {"Al": 26, "Ca": 6, "La": 10, "O": 60}, "structure": {"method": "A learned potential's quench, last relaxed in r²SCAN+rVV10 by our DFT code.", "cubic_cell_side_angstrom": 11.054, "positions_angstrom": {"Al": [[1.5, 1.41, 6.29], [4.85, 8.56, 2.44], [7.03, 6.05, 2.63], [2.75, 6.13, 1.44], [8.2, 4.89, 8.28], [8.06, 5.56, 0.33], [7.33, 2.95, 1.75], [9.74, 0.25, 0.53], [3.2, 8.27, 7.17], [2.55, 10.59, 8.33], [0.25, 3.91, 7.58], [8.18, 0.45, 3.3], [6.29, 7.11, 7.71], [9.87, 5.45, 3.7], [2.56, 2.56, 9.06], [0.28, 3.06, 1.87], [2.31, 0.77, 2.44], [11.03, 6.09, 0.31], [7.28, 5.07, 5.44], [10.98, 10.75, 4.35], [6.84, 2.4, 7.11], [7.64, 10.85, 6.31], [0.71, 6.7, 6.13], [3.99, 3.12, 6.42], [5.71, 10.19, 8.69], [7.6, 1.25, 9.93]], "Ca": [[10.32, 0.18, 7.87], [9.15, 8.59, 1.83], [2.32, 5.69, 8.96], [9.42, 2.69, 5.03], [9.96, 3.07, 10.26], [1.58, 4.23, 4.54]], "La": [[4.74, 0.53, 0.5], [4.99, 7.61, 10.51], [4.54, 10.97, 5.13], [8.86, 8.01, 5.41], [5.3, 3.99, 10.09], [1.66, 8.31, 3.5], [9.71, 8.07, 9.02], [4.58, 6.61, 4.84], [4.42, 3.27, 3.25], [1.63, 9.05, 10.85]], "O": [[10.67, 1.68, 1.01], [10.56, 7.64, 6.91], [0.06, 4.38, 0.67], [8.12, 6.64, 8.1], [3.44, 5.6, 10.98], [6.34, 8.55, 8.81], [4.05, 0.94, 2.94], [5.61, 3.16, 1.33], [8.23, 1.43, 6.6], [7.94, 4.57, 9.99], [7.18, 4.15, 6.94], [2.95, 1.93, 5.5], [3.98, 9.0, 3.92], [6.34, 4.93, 3.93], [0.21, 6.34, 4.45], [7.89, 2.14, 0.33], [1.82, 2.5, 2.57], [4.8, 7.74, 6.81], [3.46, 7.76, 1.62], [10.64, 3.91, 3.3], [4.01, 10.38, 9.34], [2.91, 7.87, 8.85], [2.24, 7.53, 5.82], [9.3, 0.72, 9.82], [9.77, 0.83, 3.96], [7.43, 2.04, 3.24], [10.45, 9.64, 0.26], [5.53, 5.95, 8.85], [1.15, 5.25, 6.93], [8.54, 10.75, 1.75], [5.47, 2.26, 6.04], [7.37, 10.48, 4.59], [1.07, 6.9, 1.45], [9.68, 4.02, 8.09], [3.79, 4.46, 5.35], [3.59, 2.27, 10.41], [2.08, 1.21, 7.99], [3.64, 3.56, 8.07], [6.82, 6.68, 5.95], [10.43, 9.11, 3.92], [9.36, 6.74, 0.29], [6.02, 7.45, 3.13], [8.06, 4.57, 1.82], [6.58, 6.35, 0.83], [0.46, 0.07, 5.98], [3.09, 9.99, 6.79], [1.06, 3.46, 9.08], [5.43, 9.43, 1.09], [0.39, 2.77, 6.24], [2.48, 10.87, 0.96], [8.7, 6.71, 3.15], [3.02, 5.32, 2.95], [8.97, 4.96, 5.13], [8.77, 9.74, 7.06], [6.52, 10.99, 10.0], [6.73, 2.33, 8.84], [0.45, 6.78, 9.82], [0.97, 10.01, 8.89], [6.05, 10.78, 7.07], [1.48, 10.72, 3.52]]}}, "density": {"method": "The volume that VASP's r²SCAN+rVV10 gave after the learned potential's quench.", "known_error": "It was 4% from the measured density (root mean square) in 45 oxide glasses and dense films.", "g_per_cm3": 4.05}, "thermal_conductivity": {"method": "Calculated by the harmonic theory of Allen and Feldman, in r²SCAN+rVV10 without spin, by our plane-wave PAW DFT code. That relaxed the cell's atoms again at its volume, to 0.003 eV/Å, and found its force constants by perturbation theory, at 500 eV and Γ. They were interpolated to 4×4×4 wavevectors, with the long-ranged forces of the Born charges. A mode's diffusivity sums its couplings to the others by the heat flux, and we gave that sum's delta function a Gaussian's standard deviation of 1.2 meV, which is four spacings of the lower half of the modes. The modes have Bose–Einstein statistics, and the structure is frozen at every temperature. Anharmonicity, the long free paths of sound waves, any electrons' heat and a film's interfaces are left out.", "known_error": "It usually reads low, and it failed its check on films. For about 55 bulk oxide glasses at room temperature, it gave a median 0.8 of the measured value, and 0.65 to 1.1 for eight in ten. About a quarter of those were measured as diffusivities, which we multiplied by our own heat capacities. For 19 oxide and nitride films the median was 0.8 too, but that range was 0.5 to 1.6, and it predicted the changes between one laboratory's films no better than assuming none. In–Zn and In–Ga–Zn oxides read 0.45 to 0.75, and no oxide of Hf or Zr could be checked. Other temperatures are nearly unchecked, and the cold values can be much lower still, as Si₃N₄'s was at 100 K.", "at_300_k_w_per_m_k": 0.937, "along_x_y_and_z_at_300_k_w_per_m_k": [0.977, 0.925, 0.909], "by_temperature_w_per_m_k": {"100 K": 0.436, "150 K": 0.63, "200 K": 0.769, "250 K": 0.867, "300 K": 0.937, "400 K": 1.03, "500 K": 1.08, "600 K": 1.11}}, "dielectric_response": {"method": "Perturbation theory in r²SCAN+rVV10 by our DFT code, on a shifted 2×2×2 mesh, with the ions' part from the harmonic modes at Γ. One soft mode can dominate that part in a cell.", "known_error": "These weren't themselves checked against measurements. In 356 oxide cells both constants were a median 2% above those of a method in VASP, whose static constant erred by about 25% against measured oxides. That one was 1.6 to 1.8 times too high for five of nine films with much La or Zr, and only 0.4 to 0.6 of the four highest measured constants, those of Nb₂O₅, SrTa₂O₆, LaLuO₃ and a bismuth borate.", "electronic_dielectric_constant": 3.21, "static_dielectric_constant": 13.1, "mean_born_charges_e": {"Al": 2.63, "Ca": 2.42, "La": 3.91, "O": -2.03}}, "run_times": ["r²SCAN+rVV10 relaxation, perturbation theory with a field and Allen–Feldman sums in our DFT code (102 atoms): 396 s on 16 vCPUs (AMD EPYC)."]}